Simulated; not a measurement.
{"formula": "Zr2BiS", "space_group": "R3m", "property": "orbital make-up of the electronic states", "method": {"name": "r²SCAN, with Löwdin's projections of the states", "program": "our DFT code", "known_error": "In our tests on 61 crystals, our DFT code and VASP agreed within 0.05 eV on a centre and 1 point on a share nine times in ten, but another choice of orbitals often changes a share by 10 to 60% of itself, and typically moves a centre by 0.1 eV, or by 0.3 for an early metal's d and 0.7 for a metal's p."}, "notes": ["Our DFT code projects the states on free atoms' orbitals, made orthogonal by Löwdin's method, and our own script averages over energy, so counts and shares are approximate.", "A shell's centre is the mean energy of the middle 80% of its filled states, over all its element's atoms, and its marks are the means around their 10% and 90% points. Its count includes its share of the bonds, so a formally empty shell has one too.", "Energies are from the Fermi level, and states are counted down to −17 eV. A shell may have gaps between its marks, so its centre is a mean and needn't be a level. Weight in a distant band can pull a mark far out, and the centre too.", "Densities of states are of both spins, and are converged to about 5%, except beside narrow peaks and in dips. Those at the Fermi level are averaged over about 0.1 eV, so beside a steep edge they take in its tail.", "The rest of the states lies in shells that aren't named, such as most elements' outer s, or in no orbital, as between the atoms. Most metals' empty p shells aren't projected on, so their neighbours' counts and shares take in part of that weight.", "These states are calculated without spin–orbit coupling, which would split Bi 6p."], "structure": {"cell": {"a": 3.824, "c": 20.52}, "sites": [["Zr", "3a", 0, 0, 0], ["Zr", "3a", 0, 0, 0.2055], ["Bi", "3a", 0, 0, 0.4351], ["S", "3a", 0, 0, 0.6037]], "relaxed_in": "r²SCAN", "starting_structure": "a calculated one from the Alexandria database"}, "values": {"filled_shells": {"Zr 4d": {"electrons_per_atom": 3.2, "centre_eV": -3.03, "lower_mark_eV": -8.4, "upper_mark_eV": -0.5}, "Bi 6s": {"electrons_per_atom": 1.6, "centre_eV": -11.57, "lower_mark_eV": -12.3, "upper_mark_eV": -9.7}, "Bi 6p": {"electrons_per_atom": 3.6, "centre_eV": -3.12, "lower_mark_eV": -5.1, "upper_mark_eV": -1.3}, "S 3p": {"electrons_per_atom": 4.4, "centre_eV": -6.46, "lower_mark_eV": -7.2, "upper_mark_eV": -5.3}}, "states_at_the_fermi_level_per_eV_per_atom": 0.59, "mean_states_per_eV_per_atom_in_ranges_from_the_fermi_level": {"−1.5 to 0 eV": 0.45, "−0.3 to 0 eV": 0.51, "0 to 0.3 eV": 0.71, "0 to 1.5 eV": 0.83}, "shares_at_the_fermi_level_percent": {"Zr 4d": 79, "Bi 6p": 7, "S 3p": 3, "Bi 6s": 1, "the rest": 9}, "states_at_the_fermi_level_per_eV_per_atom_of_its_element": {"Zr 4d": 0.94, "Bi 6s": 0.031, "Bi 6p": 0.18, "S 3p": 0.07}}, "ground_state": {"method": "r²SCAN", "program": "our DFT code", "energy_above_hull_meV_per_atom": 112, "magnetic_order": "none"}, "notes_on_the_results": {"notes": ["Within 1.5 eV of the Fermi level the density of states, per eV and atom and averaged over about 0.1 eV, is highest (1.30) at the upper end of that range. Within 1.5 eV of the Fermi level it is lowest (0.078) at −0.75 eV."]}, "run_times": {"this_property": ["Our DFT code, r²SCAN single point with density of states (4 atoms, 11×11×11 k-mesh, 20×20×20 k-mesh for the density of states): 22 s on 16 vCPUs (Intel Xeon)."]}}